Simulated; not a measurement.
{"step": "Al(CH3)Cl* → AlCl* + CH3*", "face": "IrAl(110)", "about": "Part of a network of reactions for the thermal atomic layer deposition of IrAl on itself. The slab was cut from the crystal at rev-vdW-DF2's lattice (a = 3.006 Å), and is 6.5 Å thick, with its lowest 50% of atoms held and Al and Ir outermost. In rev-vdW-DF2 it had the lowest surface energy, by only 1 to 3%, of 8 endings of 5 low-index faces that aren't polar, each in its smallest cell, at chemical potentials midway between those of the film's equilibria with its two neighbouring solids. In rev-vdW-DF2's tests of this slab with Cl, CO and an adatom, a finer k-mesh than the energies' moved an energy of adsorption by up to 0.04 eV (2.2%), a wider cell (where the site was the same) by 0.02 eV (1.0%), and more held layers by 0.08 eV (4.1%), where the percentages are of those energies' mean size.", "method": "Plane-wave PAW DFT in our DFT code. rev-vdW-DF2 made the structures and vibrations, from starts that learned potentials proposed, and r²SCAN+rVV10, optB88-vdW and RPBE are single points on those structures. optB88-vdW is close kin to rev-vdW-DF2, so their agreement shows little, and RPBE has no dispersion, so it binds large fragments too weakly. A star marks what is adsorbed. Each fragment is alone in its cell on a clean face, where a film that grows is crowded and rough. Energies are electronic, with no zero-point energy unless they say so. The slab is Al32Ir32, with its lowest 32 atoms held, in a cell of 1.02 nm² by 25 Å, with a dipole correction. Its k-mesh is 2×2 shifted for structures and 3×3 for energies, which are extrapolated from a Gaussian smearing of 0.2 eV. Each energy had a search for lower electronic states. rev-vdW-DF2's also tested for a magnet, and the other methods have spin only where it found one. Wavenumbers are with the slab held still, so by the reduced mass the stretch of a bond to one of its atoms is too low, by up to about half where that atom is much the lighter. Reactants and products are each at their lowest found, and apart, from runs that aren't among those timed here. Atoms count as bonded within 1.22 times the sum of their covalent radii plus 0.1 Å, and hollows of different stacking aren't told apart.", "search": "The learned potential PET-MAD began 18 scans and 40 guesses with the bonds half made, and refined the lowest, which it also tried at 24 other places. Another learned potential climbed from 32 copies of the lowest tops. DFT tried 2 of the lowest paths, and a lower one may exist. Moves between sites and conformers are taken to be faster than the step. One calculator jumped between all these structures, which is the likely cause of any warning on its trajectory's energy.", "known_errors": ["Against 15 barriers of small molecules on Ru, Rh, Ir and NiAl, derived from measurements (three are those of functionals that match molecular beams, one of them RPBE), the mean absolute error was 0.41 eV (46% of the mean size) in rev-vdW-DF2, 0.50 (55%) in r²SCAN+rVV10, 0.35 (39%) in optB88-vdW and 0.16 (18%) in RPBE. On average rev-vdW-DF2 put the 7 from the gas 0.56 eV (77%) too low, the 5 splittings on the surface 0.29 eV (31%) too low and the 3 recombinations 0.28 eV (22%) too high. In rev-vdW-DF2, 29 differences between them of over 0.2 eV (0.87 on average) were 58% off, and 86% had the right sign. So rev-vdW-DF2 missed our pass mark (0.2 eV and 25%, with differences under 50% off and 85% right in sign). RPBE met it. Trends between faces are barely tested. No measured case had a halogen, a precursor or a large ligand, or was on Mo or a silicide.", "In all 26 whole reactions that were checked against tabulated enthalpies (of metal halides, carbonyls and RuO₄), all four methods put the way from the gaseous precursor to the film too far uphill, by a mean 1.6 to 1.9 eV a molecule (47% to 57% of the mean size). Their spread doesn't show this error, and how it's shared among the steps is unknown.", "A random 162 steps were searched again on PET-MAD alone, about three times as hard and from another seed. In rev-vdW-DF2 its top was over 0.1 eV lower (about 14% of a typical barrier) in 24, and that much higher in 11. Only 10 of the lower ones were converged saddles that lead to the products, and those were at most 0.5 eV lower.", "As a test of the program alone, VASP made r²SCAN+rVV10 single points on the same structures for 1099 steps of smaller fragments without spin. Its barriers differed from our DFT code's by a mean 0.004 eV (0.6% of their mean size), and by at most 0.03."], "outcome": "In DFT a rough band between a minimum of the reactants and one of the products showed no saddle above both, so the top is the highest minimum on it.", "top_above_the_reactants_eV": {"rev-vdW-DF2": 0.36, "r²SCAN+rVV10": 0.21, "optB88-vdW": 0.49, "RPBE": 0.47, "range": "0.28 eV, 73% of their mean size (0.28 eV without RPBE)"}, "reaction_energy_eV": {"rev-vdW-DF2": -0.11, "r²SCAN+rVV10": -0.19, "optB88-vdW": -0.04, "RPBE": -0.11, "range": "0.15 eV, 133% of their mean size (0.15 eV without RPBE)", "signs": "agree"}, "rates": {"about": "By transition-state theory, at kT/h over the highest in free energy of the top and the two sides, with no tunnelling, diffusion or count of equivalent paths. Where two fragments meet, a constant is per site, and is to be multiplied by both coverages. The adsorbate's atoms vibrate harmonically on a rigid slab, with imaginary modes and those under 50 cm⁻¹ raised to that, which understates the entropy of what is loosely bound.", "°C": [200, 300, 400], "forward": {"rev-vdW-DF2_zero_point_change_to_the_top_eV": -0.01, "rev-vdW-DF2_prefactor_over_the_top_at_300_°C_per_s": "3.4e+12", "log10_rate_constant_per_s": {"rev-vdW-DF2": [8.8, 9.5, 10.0], "r²SCAN+rVV10": [10.4, 10.8, 11.1], "optB88-vdW": [7.3, 8.2, 8.9], "RPBE": [7.6, 8.5, 9.1], "range": [3.1, 2.6, 2.2], "range_without_RPBE": [3.1, 2.6, 2.2]}}, "backward": {"rev-vdW-DF2_zero_point_change_to_the_top_eV": -0.03, "rev-vdW-DF2_prefactor_over_the_top_at_300_°C_per_s": "1.6e+12", "log10_rate_constant_per_s": {"rev-vdW-DF2": [7.5, 8.3, 9.0], "r²SCAN+rVV10": [8.2, 9.0, 9.5], "optB88-vdW": [6.8, 7.8, 8.5], "RPBE": [6.3, 7.3, 8.1], "range": [1.9, 1.7, 1.4], "range_without_RPBE": [1.4, 1.2, 1.0]}}}, "in_rev-vdW-DF2": {"apart": {"Al(CH3)Cl*": "Al to 2 Al and 2 Ir; Cl to 1 Al", "AlCl*": "Al to 2 Al and 2 Ir", "CH3*": "C to 1 Ir"}, "along_the_path": {"before": {"eV_against_the_top_on_the_structures_mesh": -0.06, "parting_Al1–C2_Å": 2.33, "bonded": "Al to 2 Al and 2 Ir; C to 1 Ir"}, "top": {"eV_against_the_top_on_the_structures_mesh": 0.0, "parting_Al1–C2_Å": 3.04, "bonded": "Al to 2 Al and 2 Ir; C to 1 Ir"}, "after": {"eV_against_the_top_on_the_structures_mesh": 0.0, "parting_Al1–C2_Å": 3.04, "bonded": "Al to 2 Al and 2 Ir; C to 1 Ir"}}, "at_the_top": {"bonds_to_the_slab_Å": {"Al1–Ir(s)": [2.37, 2.52], "Al1–Al(s)": [2.9, 2.91], "C2–Ir(s)": [2.2]}, "own_bonds_Å": {"C2–H3": 1.1, "C2–H4": 1.16, "C2–H5": 1.1, "Al1–Cl6": 2.1}, "bader_charge_e": 0.94, "bader_charges_e": {"Al1": 1.93, "C2": -0.24, "H3": 0.03, "H4": -0.02, "H5": 0.04, "Cl6": -0.8}, "work_function_eV": {"clean": 5.22, "with_it": 5.11}, "d_band_centre_of_the_bonded_atoms_when_clean_eV": -1.69, "largest_move_of_a_slab_atom_Å": 0.31, "wavenumbers_cm-1": "39 66 90 145 165 196 231 341 406 577 746 758 1268 1286 1423 2305 2960 3031", "structure_Å": "Al1 0.00 0.00 1.80; C2 -1.77 -2.47 1.86; H3 -2.43 -1.82 2.45; H4 -2.43 -3.43 1.75; H5 -0.95 -2.84 2.48; Cl6 -0.10 -0.10 3.90; Al(s) -1.90 1.12 -0.09; Al(s) 1.69 -1.42 -0.08; Ir(s) -1.03 -1.47 0.04; Ir(s) 0.76 1.07 -0.17"}}, "notes": ["Another path has a saddle in rev-vdW-DF2, at +0.21 eV from this top."], "run_times": ["a search for a fragment's poses with the learned potential PET-MAD (70 atoms): 303 s on 16 vCPUs (AMD EPYC).", "a search for a step's saddles with the learned potential PET-MAD (70 atoms): 887 s on 16 vCPUs (Intel Xeon).", "rev-vdW-DF2 search for a saddle and its ends in our DFT code, with the learned potential PET-MAD choosing the steps (70 atoms): 859 s on 16 vCPUs (Intel Xeon).", "rev-vdW-DF2 relaxation of a slab in our DFT code (64 atoms): 18 s on 16 vCPUs (AMD EPYC).", "rev-vdW-DF2 single point on a slab in our DFT code, with a search for lower electronic states, 3 runs (64 to 70 atoms): 13 to 177 s each on 16 vCPUs (AMD EPYC).", "r²SCAN+rVV10 single point on a slab in our DFT code, with a search for lower electronic states, 2 runs (64 to 70 atoms): 79 to 154 s each on 16 vCPUs (AMD EPYC, Intel Xeon).", "optB88-vdW single point on a slab in our DFT code, with a search for lower electronic states, 2 runs (64 to 70 atoms): 30 to 34 s each on 16 vCPUs (AMD EPYC).", "RPBE single point on a slab in our DFT code, with a search for lower electronic states, 2 runs (64 to 70 atoms): 19 to 30 s each on 16 vCPUs (AMD EPYC).", "searches for saddles and their ends with a learned potential, and not DFT (70 atoms): 7 s on one shared H100.", "rev-vdW-DF2 force constants of an adsorbate by finite differences in our DFT code (70 atoms): 357 s on 16 vCPUs (AMD EPYC)."]}